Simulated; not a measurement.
{"material": "amorphous SiO₂/largely crystalline HfO₂ with an oxide layer of 50% B and 50% Zr", "family": "dipole layers between amorphous silica and largely crystalline hafnia", "design": {"dopant": "B", "codopant": "Zr", "share": 50}, "added_cations_1e14_per_cm2": {"B": 3.63, "Zr": 3.63}, "method": "Learned potentials made this structure. NEP89 quenched the two films, and PET-MAD relaxed them, and then, with every mass set to 25 u, melted the middle of the stack at 5000 K, held it at 3200 K for 4.5 ps, cooled it to 1400 K in 9 ps and then to 100 K, and relaxed it. r²SCAN at 500 eV (PAW, Γ point, dipole correction) then relaxed it for up to 12 steps, towards 0.12 eV/Å. Atoms tagged 0 stayed where the potentials put them, and those tagged 2 moved as one body. The undoped stacks' and crystalline oxides' values were calculated beforehand in the DFT code, with the same PAW files. A threshold shift is the vacuum step of a blank, which is the same stack with a layer of HfO₂, less this stack's.", "check_against_measurements": "This method missed its check: for six elements, differences between mean shifts were 0.32 V off, where 0.25 was allowed and predicting no change gives 0.44. That supports a large change's direction, and not its size. The other quantities are unchecked. No measured shift was compared for B. No measured shift was compared for Zr.", "limits": "There is no silicon channel, gate metal or fixed charge, and the layer was put at the interface by hand. The potentials have no explicit long-range electrostatics. PET-MAD's energies favour large dipoles more than r²SCAN's do, so it probably exaggerates differences between layers. The slab's free faces can set its gap. The melt's height is fixed by an assumed volume for each oxide, which the added thickness mostly repeats.", "note": "This is one small glass. Its step scatters from glass to glass by 0.6 to 1.2 V, depending on the layer, so only the mean of many is a prediction. A state's shares are as the DFT code divides it among the atoms, and another division would give other shares.", "zero_of_the_shifts": "The blank only adds HfO₂ to HfO₂, which should shift nothing, yet its vacuum step lies 0.26 ± 0.05 V from that of the stack with no layer, for an unknown cause. So the zero of these shifts is unsure by about that much, and those from the blank were mostly more negative than the measured ones. This layer's mean shift is negative from the blank and positive from the stack with no layer, so the calculation doesn't show which way it moves a threshold.", "threshold_shift_of_all_cells_V": {"mean": -0.126, "standard_error": 0.064, "cells": 127, "mean_from_the_stack_with_no_layer": 0.138}, "r2SCAN": {"vacuum_step_hafnia_less_silica_eV": -1.166, "slab_gap_eV": 4.474, "highest_filled_state_shares": {"Si": 0.0, "O": 0.95, "Hf": 0.05, "B": 0.0, "Zr": 0.0}, "lowest_empty_state_shares": {"Si": 0.0, "O": 0.4, "Hf": 0.59, "B": 0.0, "Zr": 0.02}, "threshold_shift_V": -0.313, "largest_force_left_eV_per_angstrom": 0.101, "dopants": {"B": {"effective_coordination_number": 2.98, "oxygen_bond_angstrom": 1.373, "share_of_its_oxygens_on_Si": 0.36, "share_of_its_oxygens_on_Hf": 0.55}, "Zr": {"effective_coordination_number": 4.62, "oxygen_bond_angstrom": 2.021, "share_of_its_oxygens_on_Si": 0.28, "share_of_its_oxygens_on_Hf": 0.56}}, "Si_O_Si_bridges": 43, "oxygens_on_one_Si": 10, "O_O_bonds": 0}, "structure_from_the_learned_potentials": {"cell_angstrom": [10.5, 10.5, 29.0], "elements": "Si O Si O O O O O O Si O O Si O O O Si O O O Si O O O Si O O O O O Si O Si Si Si Si Si Si O O O O O Si Si O O O Si O O Si O Si Si O O Si O Si O O O O Si O O O O O Si O O Hf O O O O O O O O Hf Hf O Hf O O Hf O O O O O O O O O Hf Hf Hf Hf Hf Hf Hf O Hf O O O O O Hf Hf Hf Hf O O O Hf O O O Hf O O O Hf O O O O O Hf Hf O O O O Hf O Hf O O O B B O Zr O Zr B O Zr B O O O O O O O O O Zr O", "tags": "0010100110000100011111110000010100001110001101101101011001100100011011102112212211121121212121122212121112211112112122112222112222121221121212211111111111111111111111", "positions_angstrom": [[4.132, 8.754, 5.957], [2.688, 8.373, 5.255], [9.106, 8.747, 13.814], [7.721, 10.191, 6.318], [10.249, 0.357, 17.394], [3.812, 10.216, 6.564], [1.936, 1.716, 6.075], [3.969, 2.936, 10.142], [3.876, 0.118, 10.463], [5.612, 3.394, 6.668], [0.353, 2.418, 8.165], [10.269, 0.332, 6.671], [8.254, 7.881, 8.492], [9.161, 2.934, 10.32], [8.756, 3.938, 7.927], [3.432, 5.638, 8.375], [9.342, 2.672, 8.758], [1.826, 1.69, 10.649], [1.755, 6.223, 12.512], [5.589, 5.019, 10.542], [3.141, 9.274, 11.003], [7.572, 5.962, 12.046], [8.509, 8.485, 12.319], [1.508, 6.002, 9.91], [0.407, 1.832, 6.626], [3.043, 1.366, 8.344], [9.001, 9.326, 8.475], [4.945, 4.82, 6.245], [0.233, 7.231, 5.576], [8.7, 10.139, 14.479], [9.237, 6.753, 6.015], [3.17, 8.071, 9.909], [8.638, 3.799, 6.3], [2.546, 6.866, 9.0], [3.883, 5.871, 6.82], [1.753, 7.31, 6.102], [0.815, 5.661, 11.333], [5.974, 2.589, 12.575], [6.305, 2.552, 10.956], [9.83, 2.774, 5.799], [2.514, 5.866, 5.925], [5.71, 3.415, 8.273], [10.312, 1.388, 12.076], [1.297, 0.805, 11.885], [7.04, 8.724, 6.099], [5.199, 6.588, 12.847], [0.201, 8.636, 13.838], [8.46, 1.379, 8.28], [5.456, 3.517, 9.9], [7.05, 1.837, 13.537], [4.424, 7.41, 6.845], [8.489, 7.124, 11.439], [5.634, 8.903, 5.294], [6.041, 5.459, 12.075], [9.852, 2.942, 11.786], [9.16, 6.843, 7.638], [8.917, 5.226, 5.587], [3.236, 1.532, 9.905], [7.908, 7.435, 9.97], [3.354, 1.25, 6.776], [6.888, 8.104, 7.62], [9.975, 6.553, 11.342], [7.098, 3.296, 6.003], [4.581, 2.198, 6.264], [8.854, 0.055, 7.43], [2.119, 1.062, 13.249], [4.5, 2.004, 12.912], [1.863, 7.658, 7.722], [3.596, 8.741, 12.447], [1.549, 9.725, 11.434], [3.217, 2.078, 13.908], [8.114, 7.74, 5.352], [9.17, 1.48, 23.691], [6.814, 1.859, 18.512], [8.197, 4.882, 20.118], [6.361, 1.478, 23.741], [9.171, 4.982, 23.688], [8.02, 8.438, 20.105], [1.431, 3.229, 21.929], [3.926, 8.479, 23.692], [5.26, 8.536, 20.079], [0.283, 4.964, 19.923], [8.517, 0.326, 16.316], [10.465, 10.227, 23.318], [8.878, 3.234, 13.04], [4.021, 3.084, 19.616], [3.921, 1.485, 23.687], [5.429, 6.672, 18.475], [7.798, 1.48, 22.218], [5.196, 1.37, 19.583], [3.962, 6.728, 21.732], [7.814, 10.439, 18.416], [9.177, 8.481, 23.692], [8.002, 1.756, 20.145], [7.805, 8.851, 16.622], [3.918, 4.982, 23.692], [6.36, 4.978, 23.742], [3.956, 3.236, 21.732], [6.404, 5.335, 17.265], [5.215, 6.729, 23.318], [6.698, 8.362, 18.576], [2.55, 4.98, 22.216], [9.442, 3.265, 19.686], [9.374, 6.569, 19.459], [3.892, 6.954, 19.654], [6.681, 3.23, 21.928], [10.468, 6.729, 23.313], [0.285, 3.14, 17.879], [5.169, 9.556, 17.882], [0.078, 1.322, 19.798], [2.244, 4.917, 16.106], [9.207, 3.228, 21.734], [1.472, 4.832, 18.318], [1.402, 1.409, 18.275], [7.798, 4.98, 22.218], [3.995, 10.125, 19.542], [9.21, 10.228, 21.734], [1.111, 4.98, 23.739], [8.299, 3.118, 17.948], [9.466, 10.066, 19.558], [1.111, 1.478, 23.745], [6.367, 8.481, 23.743], [6.684, 10.228, 21.926], [5.21, 3.23, 23.316], [2.689, 3.125, 18.16], [6.487, 7.083, 15.927], [6.686, 6.731, 21.931], [5.218, 10.228, 23.316], [1.434, 10.23, 21.93], [3.961, 10.226, 21.735], [7.697, 4.743, 15.914], [9.211, 6.731, 21.732], [2.655, 3.598, 14.102], [2.553, 8.48, 22.218], [2.547, 1.48, 22.218], [2.72, 1.418, 20.066], [3.051, 4.996, 20.006], [1.437, 6.731, 21.924], [2.928, 7.435, 14.958], [10.461, 3.228, 23.318], [10.361, 8.354, 19.233], [7.802, 8.48, 22.219], [1.117, 8.478, 23.741], [2.707, 8.531, 20.002], [2.967, 0.205, 17.756], [1.784, 4.142, 15.007], [8.247, 2.391, 13.949], [10.221, 5.619, 17.548], [1.954, 7.956, 13.363], [8.75, 2.183, 15.22], [9.446, 4.045, 16.35], [7.641, 7.814, 15.759], [7.832, 6.623, 18.145], [4.696, 0.167, 16.258], [3.303, 5.696, 16.575], [2.911, 6.299, 17.776], [5.953, 4.144, 13.008], [8.451, 7.537, 14.712], [6.5, 1.139, 16.592], [0.484, 4.102, 11.648], [3.557, 1.535, 15.369], [0.462, 3.969, 14.997], [4.572, 5.619, 16.094], [5.079, 9.304, 14.94], [4.881, 7.353, 14.642], [5.61, 3.694, 18.393]]}, "structure_after_r2SCAN": {"cell_angstrom": [10.5, 10.5, 29.0], "elements": "Si O Si O O O O O O Si O O Si O O O Si O O O Si O O O Si O O O O O Si O Si Si Si Si Si Si O O O O O Si Si O O O Si O O Si O Si Si O O Si O Si O O O O Si O O O O O Si O O Hf O O O O O O O O Hf Hf O Hf O O Hf O O O O O O O O O Hf Hf Hf Hf Hf Hf Hf O Hf O O O O O Hf Hf Hf Hf O O O Hf O O O Hf O O O Hf O O O O O Hf Hf O O O O Hf O Hf O O O B B O Zr O Zr B O Zr B O O O O O O O O O Zr O", "tags": "0010100110000100011111110000010100001110001101101101011001100100011011102112212211121121212121122212121112211112112122112222112222121221121212211111111111111111111111", "positions_angstrom": [[4.132, 8.754, 5.957], [2.688, 8.373, 5.255], [9.195, 8.666, 13.748], [7.721, 10.191, 6.318], [10.353, 0.22, 17.314], [3.812, 10.216, 6.564], [1.936, 1.716, 6.075], [4.001, 2.903, 10.16], [3.921, 0.098, 10.437], [5.612, 3.394, 6.668], [0.353, 2.418, 8.165], [10.269, 0.332, 6.671], [8.254, 7.881, 8.492], [9.195, 2.917, 10.322], [8.756, 3.938, 7.927], [3.432, 5.638, 8.375], [9.342, 2.672, 8.758], [1.854, 1.655, 10.642], [1.809, 6.176, 12.489], [5.633, 4.964, 10.516], [3.187, 9.253, 10.976], [7.596, 5.902, 12.033], [8.569, 8.422, 12.27], [1.512, 5.999, 9.897], [0.407, 1.832, 6.626], [3.043, 1.366, 8.344], [9.001, 9.326, 8.475], [4.945, 4.82, 6.245], [0.233, 7.231, 5.576], [8.761, 10.047, 14.409], [9.237, 6.753, 6.015], [3.209, 8.055, 9.885], [8.638, 3.799, 6.3], [2.546, 6.866, 9.0], [3.883, 5.871, 6.82], [1.753, 7.31, 6.102], [0.856, 5.612, 11.321], [6.052, 2.494, 12.511], [6.361, 2.482, 10.891], [9.83, 2.774, 5.799], [2.514, 5.866, 5.925], [5.71, 3.415, 8.273], [10.361, 1.351, 12.077], [1.338, 0.757, 11.87], [7.04, 8.724, 6.099], [5.197, 6.489, 12.786], [0.293, 8.59, 13.768], [8.46, 1.379, 8.28], [5.485, 3.47, 9.886], [7.142, 1.744, 13.457], [4.424, 7.41, 6.845], [8.518, 7.05, 11.415], [5.634, 8.903, 5.294], [6.078, 5.374, 12.044], [9.914, 2.908, 11.773], [9.16, 6.843, 7.638], [8.917, 5.226, 5.587], [3.263, 1.509, 9.901], [7.93, 7.391, 9.958], [3.354, 1.25, 6.776], [6.888, 8.104, 7.62], [9.99, 6.452, 11.338], [7.098, 3.296, 6.003], [4.581, 2.198, 6.264], [8.854, 0.055, 7.43], [2.188, 0.992, 13.222], [4.592, 1.877, 12.846], [1.863, 7.658, 7.722], [3.667, 8.703, 12.404], [1.597, 9.687, 11.401], [3.321, 1.989, 13.848], [8.114, 7.74, 5.352], [9.301, 1.336, 23.567], [6.925, 1.742, 18.418], [8.312, 4.737, 19.98], [6.492, 1.334, 23.617], [9.302, 4.838, 23.564], [8.143, 8.303, 19.979], [1.562, 3.085, 21.805], [4.058, 8.334, 23.568], [5.378, 8.405, 19.966], [0.406, 4.825, 19.795], [8.611, 0.219, 16.244], [10.596, 10.083, 23.193], [8.93, 3.205, 13.014], [4.133, 2.957, 19.496], [4.052, 1.341, 23.563], [5.546, 6.532, 18.374], [7.93, 1.335, 22.094], [5.307, 1.243, 19.468], [4.093, 6.584, 21.608], [7.922, 10.324, 18.325], [9.308, 8.336, 23.567], [8.129, 1.62, 20.027], [7.928, 8.739, 16.546], [4.049, 4.838, 23.568], [6.491, 4.834, 23.618], [4.087, 3.092, 21.608], [6.516, 5.199, 17.172], [5.346, 6.585, 23.194], [6.811, 8.228, 18.468], [2.681, 4.836, 22.092], [9.566, 3.129, 19.562], [9.494, 6.436, 19.328], [4.006, 6.822, 19.538], [6.812, 3.085, 21.804], [10.599, 6.585, 23.189], [0.404, 3.008, 17.738], [5.286, 9.428, 17.775], [0.211, 1.201, 19.692], [2.342, 4.827, 15.989], [9.338, 3.084, 21.61], [1.592, 4.697, 18.193], [1.519, 1.276, 18.155], [7.929, 4.835, 22.093], [4.112, 9.995, 19.426], [9.341, 10.084, 21.61], [1.243, 4.836, 23.615], [8.414, 2.985, 17.828], [9.59, 9.937, 19.438], [1.242, 1.334, 23.621], [6.498, 8.336, 23.619], [6.816, 10.084, 21.801], [5.342, 3.085, 23.191], [2.809, 2.991, 18.034], [6.6, 6.982, 15.855], [6.817, 6.586, 21.807], [5.349, 10.083, 23.192], [1.566, 10.086, 21.805], [4.092, 10.082, 21.61], [7.81, 4.639, 15.801], [9.342, 6.586, 21.607], [2.79, 3.52, 14.001], [2.685, 8.336, 22.094], [2.678, 1.336, 22.094], [2.84, 1.284, 19.938], [3.164, 4.857, 19.88], [1.568, 6.587, 21.799], [3.031, 7.34, 14.925], [10.592, 3.084, 23.194], [10.476, 8.221, 19.121], [7.934, 8.335, 22.095], [1.249, 8.334, 23.616], [2.831, 8.397, 19.876], [3.085, 0.069, 17.641], [1.892, 4.051, 14.889], [8.324, 2.312, 13.886], [10.325, 5.487, 17.436], [2.057, 7.899, 13.342], [8.848, 2.075, 15.139], [9.554, 3.93, 16.227], [7.762, 7.703, 15.686], [7.946, 6.495, 18.024], [4.804, 0.061, 16.171], [3.406, 5.597, 16.459], [3.023, 6.186, 17.663], [6.011, 4.046, 12.961], [8.581, 7.434, 14.645], [6.602, 1.021, 16.507], [0.563, 4.045, 11.628], [3.656, 1.457, 15.315], [0.573, 3.864, 14.864], [4.679, 5.502, 15.993], [5.189, 9.208, 14.85], [4.984, 7.256, 14.588], [5.725, 3.568, 18.306]]}, "run_times": ["melt and quench of 2 cells with the learned potential PET-MAD, 64 runs (166 atoms): 2,030 to 6,661 s each on 4 vCPUs (AMD EPYC, Intel Xeon).", "r²SCAN relaxation, 127 runs (166 atoms): 93 to 760 s each on 16 vCPUs (AMD EPYC, Intel Xeon).", "HSE06 single point, 4 runs (166 atoms): 392 to 608 s each on 16 vCPUs (AMD EPYC)."]}